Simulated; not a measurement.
{"formula": "InSb", "space_group": "F-43m", "property": "point defect", "of": {"defect": "Ce on In's site"}, "method": {"name": "r²SCAN+rVV10 supercell at one k-point, searched from several starting structures in PBEsol, corrected for its size, and set against HSE06's band edges", "program": "VASP 6.6.1, with our DFT code for the band edges and the permittivity, and pydefect 0.10.1 for the correction", "known_error": "Levels of a 4f shell weren't checked against measurement, but in r²SCAN Eu's lay 1.1 and 2.9 eV nearer the valence band, in two crystals, than an empirical model of spectra puts them; formation energies were 0.5 eV off for Schottky and Frenkel pairs, nearly all in halides, and a like calculation of neutral oxygen vacancies was 0.8 eV off."}, "notes": ["Charges from +1 to −3 were calculated, in a supercell of 54 atoms whose images lie 13.8 Å apart. There, at one mean-value k-point, away from Γ, VASP relaxed 18 defect structures with PBEsol, and then, with r²SCAN+rVV10, the best at each charge that the defect held. A relaxation stops, often at its first step in the second functional, once it is predicted to gain under 4 meV more in the first or 8 meV in the second, and that gain is counted. One that runs out of steps may have up to 50 meV left. The size correction (after Kumagai and Oba) uses a static permittivity of 16.0, from our DFT code's perturbation theory with r²SCAN. That functional gives this crystal a direct gap of only 0.12 eV, so the permittivity is a rough one, from a coarse k-mesh that avoids the points of high symmetry.", "The band edges are HSE06's, by our DFT code, 0.4 eV apart. Aligned by the mean electrostatic potential, HSE06's valence-band top lies 0.13 eV below r²SCAN+rVV10's, and its conduction-band bottom 0.13 eV above r²SCAN+rVV10's, whose gap is 0.11 eV with the supercell's settings. Spin–orbit coupling is left out, and may narrow that gap by up to a few tenths of an eV. Unless it is said below, a deep level stays put while those edges move, so its depth changes by that edge's shift.", "The remaining notes are on the crystal's structure and ground state.", "With spin–orbit coupling a gap in r²SCAN+rVV10 is usually too narrow, so it needn't be nearer the real one than the gap without."], "caution": "Some of these results are doubtful; see the notes after them.", "structure": {"cell": {"a": 6.521}, "sites": [["In", "4a", 0, 0, 0], ["Sb", "4c", 0.25, 0.25, 0.25]], "relaxed_in": "r²SCAN+rVV10", "starting_structure": "a measured one from the Crystallography Open Database"}, "values": {"stable_charges": null, "transition_levels": null, "formation_energy_with_fermi_level_at_valence_band_top_eV": null, "formation_energy_with_fermi_level_in_mid_gap_eV": null}, "ground_state": {"method": "r²SCAN+rVV10", "program": "our DFT code", "energy_above_hull_meV_per_atom": 0, "magnetic_order": "none"}, "notes_on_the_results": {"notes": ["The defect's levels aren't settled, since at a charge of −1 and −3 a run didn't finish or didn't settle.", "The study goes on without counting those runs of the defect, so none of the numbers below is settled. The states that are counted give no level in the gap.", "At a charge of 0, with one unpaired electron and 95% of the atoms' spin on one Ce, it has 6 Sb at 3.12 to 3.41 Å and 3 In at 3.27 Å, where In had 4 Sb at 2.82 Å, and lies 2.5 Å off the site, and one Sb atom has moved 0.8 Å towards the defect's site.", "Formation energy, not settled: 1.76 eV with the Fermi level in mid-gap (1.76 eV at the valence-band top and 1.76 eV at the conduction-band bottom), under the conditions of growth that favour the defect most, with chemical potentials, counted from the elements at 0 K, of −2.33 eV for Ce and 0.00 eV for In, in equilibrium with solid CeSb from the Materials Project.", "At a charge of −1 and −3 at least one starting structure didn't settle, or rearranged the whole cell, and is left out. Where Ce has a partly filled d or f shell, its levels are less sure, since r²SCAN misplaces such a shell. Spin–orbit coupling is left out, though it is strong in the f shell of Ce. Not every starting structure settled in the search for a distortion that traps an electron at a charge of +1, so a lower state at a charge of 0 may have been missed.", "At a charge of 0 it has moved so far that it is really an interstitial beside a vacancy. Only the nearest neighbours are listed, so longer bonds may be left out.", "The remaining notes are on the crystal's structure and ground state.", "In r²SCAN+rVV10, a gap as narrow as this crystal's is often half the real one, or less."]}, "run_times": {"this_property": ["Our DFT code, r²SCAN single point, 2 runs (2 atoms): 3 s (8×8×8 k-mesh) and 7 s (5×5×5 k-mesh) on 4 vCPUs (Intel Xeon).", "Our DFT code, r²SCAN single point with band energies, 4 runs (2 atoms, 7×7×7 k-mesh): from 4 s (bands at 4 k-points) to 12 s (bands at 2 k-points) on 4 vCPUs (Intel Xeon), summing to 30 s.", "Our DFT code, HSE06 single point (2 atoms, 6×6×6 k-mesh): 5 s on 16 vCPUs (Intel Xeon).", "Our DFT code, HSE06 single point with band energies, 3 runs (2 atoms, 6×6×6 k-mesh, bands at 2 k-points): 9 to 46 s each on 16 vCPUs (Intel Xeon), summing to 65 s.", "Our DFT code, r²SCAN DFPT permittivity and Born charges with their ground state (2 atoms, 5×5×5 k-mesh): 37 s on 4 vCPUs (Intel Xeon).", "Our DFT code, r²SCAN DFPT Γ-point phonons with their ground state (2 atoms, 5×5×5 k-mesh): 40 s on 4 vCPUs (Intel Xeon).", "pydefect, finite-size charge corrections, 15 runs: 1 to 3 s each on 4 vCPUs, summing to 30 s.", "Its runs, timed or not, include those on the perfect crystal, and any on an element, but not those behind its hull of competing phases."]}}